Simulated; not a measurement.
{"formula": "Tm(OH)2Cl", "space_group": "Pnma", "property": "one free layer's structure and bands, and the energy to peel it off the crystal", "method": {"name": "r²SCAN+rVV10, with HSE06 for the gap that is marked so", "program": "our DFT code", "known_error": "In our tests its exfoliation energies lay within the wide scatter of measurements for three crystals and 35% under the one measurement for a fourth, the gaps of 11 monolayers were on average a fifth narrower than tunnelling spectra give on a substrate (which itself narrows them), and the ionisation energies of three dichalcogenides were within 0.15 eV of the usual values on a substrate, so that with the narrow gaps their affinities came out 0.4 to 0.6 eV too large, while wide-gap BN's ionisation energy was 1.5 eV too small. Those tests were all without HSE06."}, "notes": ["The layers touch through hydrogen atoms and may be held by hydrogen bonds, which hold none of the crystals in our tests.", "The band edges leave out the 4f levels of Tm, which may really lie in the gap and set the ionisation energy or the affinity.", "The layer's values leave out spin–orbit coupling.", "The shortest contact between the crystal's layers is H–Cl.", "The layer was relaxed with about 14 Å of vacuum between its images, keeping its symmetry, and wasn't tested for distortions or unstable vibrations. Its cell is converged to about 0.3% by its stress, with any steps made between relaxations in fixed cells.", "The space group and the ground state are the bulk crystal's, as are the sizes of the errors in the later notes, though their warnings about the method hold for the layer too.", "The remaining notes are on the crystal's structure and ground state.", "Tm is calculated as trivalent, with its 4f electrons held in the core, so their moment and levels are left out. Its PAW file is pslibrary's, regenerated with an added f projector that was set by agreement with VASP.", "Tm's empty 4f level may really lie below the conduction band, and narrow the gap.", "The gap in r²SCAN+rVV10 is usually too narrow, unless a real 4f level lies inside it."], "caution": "Some of these results are doubtful; see the notes after them.", "structure": {"free_layer": {"layer_group_in_its_standard_setting": "p2_1/m11", "cell": {"a": 3.48, "b": 6.141, "gamma": 90.0}, "columns": ["element", "x", "y", "height_Å"], "atoms": [["Tm", 0.75, 0.2463, -0.695], ["Tm", 0.25, 0.7537, 0.695], ["O", 0.25, 0.5054, -1.037], ["O", 0.75, 0.8683, -0.567], ["O", 0.25, 0.1317, 0.567], ["O", 0.75, 0.4946, 1.037], ["H", 0.25, 0.5507, -1.96], ["H", 0.75, 0.8181, -1.478], ["H", 0.25, 0.1819, 1.478], ["H", 0.75, 0.4493, 1.96], ["Cl", 0.25, 0.1134, -2.634], ["Cl", 0.75, 0.8866, 2.634]], "relaxed_in": "r²SCAN+rVV10"}, "bulk_crystal": {"cell": {"a": 12.533, "b": 3.511, "c": 6.114}, "sites": [["Tm", "4c", 0.054, 0.25, 0.2495], ["O", "4c", 0.0464, 0.25, 0.6309], ["O", "4c", 0.4197, 0.25, 0.5006], ["H", "4c", 0.1176, 0.25, 0.6928], ["H", "4c", 0.3463, 0.25, 0.4506], ["Cl", "4c", 0.2866, 0.25, 0.8913]], "relaxed_in": "r²SCAN+rVV10", "starting_structure": "a measured one from the Crystallography Open Database"}}, "values": {"exfoliation_energy_meV_per_Å2": 50.8, "exfoliation_energy_meV_per_atom": 91, "layer_band_gap_eV": 4.99, "layer_gap_is_direct": true, "layer_valence_top_at": "Γ", "layer_conduction_bottom_at": "Γ", "layer_band_gap_hse06_eV": 5.79, "layer_ionisation_energy_eV": 7.59, "layer_electron_affinity_eV": 2.6, "layer_magnetic_order_without_4f_moments": "none", "layer_thickness_between_outermost_nuclei_Å": 5.27, "layer_strain_when_freed_percent": {"least": -0.9, "greatest": 0.4}, "layer_spacing_in_the_crystal_Å": 6.27, "shortest_contact_between_layers_Å": 2.44}, "ground_state": {"method": "r²SCAN+rVV10", "program": "our DFT code", "energy_above_hull_meV_per_atom": 0, "magnetic_order_without_4f_moments": "none"}, "notes_on_the_results": {"notes": ["Where the edges lie is less sure than the gap, since other valleys may come close.", "In HSE06, by our DFT code, at the same positions and without spin–orbit coupling, the layer's gap is 5.79 eV, direct or nearly so. The crystal's gap in HSE06 is 6.31 eV."]}, "run_times": {"this_property": ["Our DFT code, r²SCAN+rVV10 single point, 3 runs: from 11 s (12 atoms, 28 k-points, cell with vacuum) to 21 s (24 atoms, 84 k-points) on 4 vCPUs (AMD EPYC), summing to 46 s.", "Our DFT code, r²SCAN+rVV10 single point, 2 runs (24 atoms, 84 k-points): 11 to 12 s each on 16 vCPUs (AMD EPYC).", "Our DFT code, r²SCAN+rVV10 relaxation in a fixed cell, 4 runs (12 atoms, 28 k-points, cell with vacuum): from 9 s to 19 s (both of those: 5 steps) on 16 vCPUs (AMD EPYC), summing to 49 s.", "Our DFT code, r²SCAN+rVV10 single point with band energies (12 atoms, 28 k-points, bands at 80 k-points, cell with vacuum): 10 s on 16 vCPUs (AMD EPYC).", "Our DFT code, r²SCAN+rVV10 single point with band energies (12 atoms, 28 k-points, bands at 12 k-points, cell with vacuum): 17 s on 4 vCPUs (AMD EPYC).", "Our DFT code, HSE06 single point with band energies (12 atoms, 18 k-points, bands at 2 k-points, cell with vacuum): 90 s on 16 vCPUs (AMD EPYC).", "Our DFT code, HSE06 single point (24 atoms, 30 k-points): 50 s on 16 vCPUs (AMD EPYC).", "Together these used 63 vCPU-minutes."]}}